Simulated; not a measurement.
{"formula": "Sr5(BO3)3Cl", "space_group": "C222_1", "property": "spin–orbit splittings at the band edges", "method": {"name": "r²SCAN with spin–orbit coupling", "program": "dft", "known_error": "In our tests on 11 semiconductors with no atom heavier than tellurium, r²SCAN's split-off energies were typically 5% under the measured ones (in Carrier and Wei, arXiv:cond-mat/0403409), while its gaps are usually too narrow, and its spin splittings have had only one test against measurement (Sakano et al., arXiv:1205.3005)."}, "notes": ["The bands, and so the gap, were made self-consistent with spin–orbit coupling, with no atom moved.", "Coordinates of k are in the reciprocal axes of the conventional cell.", "The remaining notes are on the crystal's structure and ground state.", "The gap in r²SCAN is typically 20 to 30% too narrow, by our tests."], "values": {"r²SCAN_gap_without_the_coupling_eV": 4.59, "r²SCAN_gap_with_the_coupling_eV": 4.59, "valence_top_at": "near k = (0.5, 0.33, 0)", "conduction_bottom_at": "Γ", "valence_spin_splitting_meV": 1, "valence_spin_splitting_coefficient_α_eV_Å": "under 0.05", "conduction_spin_splitting_meV": 0, "conduction_spin_splitting_coefficient_α_eV_Å": "under 0.05"}, "structure": {"cell": {"a": 10.015, "b": 14.205, "c": 7.429}, "sites": [["Sr", "4a", 0.2391, 0, 0], ["Sr", "4b", 0, 0.3655, 0.25], ["Sr", "4b", 0, 0.6378, 0.25], ["Sr", "8c", 0.1333, 0.1284, 0.5633], ["B", "4a", 0.6298, 0, 0], ["B", "8c", 0.1971, 0.212, 0.971], ["O", "4a", 0.4909, 0, 0], ["O", "8c", 0.1178, 0.1471, 0.8852], ["O", "8c", 0.1459, 0.2994, 0.0135], ["O", "8c", 0.1703, 0.3097, 0.5105], ["O", "8c", 0.1957, 0.4997, 0.1624], ["Cl", "4b", 0, 0.0528, 0.25]], "relaxed_in": "r²SCAN", "starting_structure": "a measured one from the Crystallography Open Database"}, "ground_state": {"method": "r²SCAN", "program": "dft", "energy_above_hull_meV_per_atom": 0, "magnetic_order": "none"}, "notes_on_the_results": {"notes": ["Without the coupling, neither edge is a threefold level that lies clear of the other bands, so no split-off energy is given.", "Spins at the valence edge: the band's two branches lie within 1 meV of each other. Near the zone-boundary point k = (0.5, 0.5, 0) they have no splitting that is linear in k, or one with a coefficient under 0.05 eV Å.", "Spins at the conduction edge: the band's two branches lie within 1 meV of each other. Near Γ they have no splitting that is linear in k, or one with a coefficient under 0.05 eV Å."]}, "run_times": {"this_property": ["r²SCAN+SOC single point with band energies (36 atoms, 3×3×3 k-mesh, with a search for the band edges over many further k-points): 3.0 min on 16 vCPUs (AMD EPYC)."]}}